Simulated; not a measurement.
{"formula": "C16H13FO2S", "space_group": "P-1", "property": "relaxed structure and formation energy", "method": {"name": "r²SCAN+rVV10", "program": "dft", "known_error": "On molecular and organic crystals with hydrogen in our tests, none with a Hubbard U, it put 14 formation energies 0.1 eV per atom below their measured enthalpies, and made volumes 5% too small, on average. Its competing phases and elements may have used any of our builds. Put on one zero, their energies agreed within 0.13 meV per atom in nine of ten, but about one magnetic run in fifty ended in another state."}, "notes": ["The hull is built from a list of measured and predicted phases of these elements, in the same method. Most of those were relaxed by a learned potential and then loosely by DFT, which in a few left the potential's cell as it was.", "The formation energy leaves out zero-point energy, which matters with so much hydrogen.", "The cohesive energy is relative to free atoms, and not to free molecules.", "An organic compound can lie far above the hull and still keep, since its bonds change only over high barriers.", "The groups are judged by their atoms' distances, and leave out bonds to metals.", "A label such as C1 counts that element's sites, in the structure's order.", "The formation energy is relative to graphite, H₂ molecules, O₂ molecules, orthorhombic S₈ and F₂ molecules.", "Our list of phases has no other structure of this formula, so none was compared.", "In a crystal of molecules, the gap in r²SCAN+rVV10 was typically 35 to 45% narrower than by G₀W₀ in our tests."], "values": {"formation_energy_eV_per_atom": -0.154, "energy_above_hull_meV_per_atom": 227, "cohesive_energy_eV_per_atom": 5.11, "band_gap_eV": 2.84, "gap_is_direct": false, "least_direct_gap_eV": 2.87, "density_g_per_cm3": 1.51, "volume_Å3_per_atom": 9.59, "magnetic_order": "none", "covalent_groups_of_non_metals_per_formula_unit": {"C16H13FO2S": 1}, "dimensions_of_bonding": 0, "is_polar": false, "nearest_neighbours_Å": {"C–H": 1.08, "C–F": 1.36, "C–C": 1.37, "C–O": 1.37, "O–S": 1.5}, "neighbours": {"C1": "3 H (2 at 1.09 and 1 at 1.10 Å) and 1 C at 1.50 Å", "C2, C4, C7, C10, C12, C14 and C16": "1 H at 1.08 to 1.09 Å and 2 C at 1.38 to 1.40 Å (C–C–C 116 to 121°)", "C3": "3 H at 1.09 Å and 1 S at 1.80 Å", "C5, C6 and C11": "3 C at 1.39 to 1.50 Å", "C8": "2 C at 1.37 and 1.44 Å (107° apart) and 1 S at 1.76 Å", "C9 and C13": "1 O at 1.37 Å and 2 C at 1.37 to 1.44 Å", "C15": "1 F at 1.36 Å and 2 C at 1.38 and 1.39 Å", "H1, H2, H3, H4, H5, H6, H7, H8, H9, H10, H11, H12 and H13": "1 C at 1.08 to 1.10 Å", "O1": "1 S at 1.50 Å", "O2": "2 C at 1.37 Å (107° apart)", "S": "1 O at 1.50 Å and 2 C at 1.76 and 1.80 Å", "F": "1 C at 1.36 Å"}, "lowest_mixture_of_other_formulas": [{"formula": "C", "share_of_atoms": 0.424}, {"formula": "CH4", "space_group": "I-43m", "share_of_atoms": 0.303, "formation_energy_eV_per_atom": -0.258, "structure_is_from": "the Materials Project"}, {"formula": "(H3O)F", "space_group": "Pnma", "share_of_atoms": 0.151, "formation_energy_eV_per_atom": -1.363, "structure_is_from": "the Materials Project"}, {"formula": "H2O", "space_group": "R-3", "share_of_atoms": 0.091, "formation_energy_eV_per_atom": -1.067, "structure_is_from": "the Materials Project"}, {"formula": "S", "share_of_atoms": 0.03}], "energy_above_that_mixture_meV_per_atom": 227}, "structure": {"cell": {"a": 7.789, "b": 7.96, "c": 11.178, "alpha": 79.55, "beta": 83.98, "gamma": 68.35}, "sites": [["C", "2i", 0.0077, 0.2216, 0.0127], ["C", "2i", 0.022, 0.2026, 0.7891], ["C", "2i", 0.0448, 0.1888, 0.3333], ["C", "2i", 0.0415, 0.7275, 0.3276], ["C", "2i", 0.0636, 0.7069, 0.1129], ["C", "2i", 0.1946, 0.5655, 0.3493], ["C", "2i", 0.2168, 0.5447, 0.135], ["C", "2i", 0.252, 0.5657, 0.5737], ["C", "2i", 0.2613, 0.4908, 0.4705], ["C", "2i", 0.282, 0.4743, 0.2508], ["C", "2i", 0.3409, 0.4182, 0.6674], ["C", "2i", 0.3764, 0.4023, 0.7897], ["C", "2i", 0.4006, 0.2609, 0.6118], ["C", "2i", 0.4708, 0.9285, 0.208], ["C", "2i", 0.4708, 0.2279, 0.8472], ["C", "2i", 0.4934, 0.0869, 0.6704], ["H", "2i", 0.0183, 0.2974, 0.2551], ["H", "2i", 0.0333, 0.2028, 0.5975], ["H", "2i", 0.059, 0.3172, 0.043], ["H", "2i", 0.1014, 0.7944, 0.9213], ["H", "2i", 0.105, 0.0541, 0.3053], ["H", "2i", 0.1208, 0.0897, 0.0162], ["H", "2i", 0.1352, 0.2051, 0.3948], ["H", "2i", 0.1424, 0.0779, 0.8024], ["H", "2i", 0.2876, 0.4734, 0.0598], ["H", "2i", 0.3377, 0.5197, 0.836], ["H", "2i", 0.4037, 0.3511, 0.2661], ["H", "2i", 0.4001, 0.0601, 0.1549], ["H", "2i", 0.4687, 0.0318, 0.3747], ["O", "2i", 0.2871, 0.8202, 0.6786], ["O", "2i", 0.3509, 0.3047, 0.4931], ["S", "2i", 0.1714, 0.8, 0.5872], ["F", "2i", 0.4886, 0.7932, 0.0346]], "relaxed_in": "r²SCAN+rVV10", "before_relaxation": {"source": "a measured one from the Crystallography Open Database", "space_group": "P-1", "cell": {"a": 8.041, "b": 8.084, "c": 11.352, "alpha": 80.13, "beta": 85.09, "gamma": 66.77}, "sites": [["C", "2i", 0.0046, 0.2319, 0.0071], ["C", "2i", 0.0234, 0.2127, 0.7866], ["C", "2i", 0.0364, 0.1903, 0.3356], ["C", "2i", 0.0386, 0.7192, 0.3291], ["C", "2i", 0.0649, 0.6967, 0.1184], ["C", "2i", 0.1929, 0.5602, 0.3521], ["C", "2i", 0.2183, 0.537, 0.142], ["C", "2i", 0.254, 0.5624, 0.5729], ["C", "2i", 0.2602, 0.4865, 0.4731], ["C", "2i", 0.2831, 0.4686, 0.2567], ["C", "2i", 0.3437, 0.4154, 0.6664], ["C", "2i", 0.3822, 0.4012, 0.7863], ["C", "2i", 0.3994, 0.2579, 0.6137], ["C", "2i", 0.4724, 0.9294, 0.2084], ["C", "2i", 0.4735, 0.2279, 0.8439], ["C", "2i", 0.4899, 0.0841, 0.6728], ["H", "2i", 0.0085, 0.2859, 0.2657], ["H", "2i", 0.0246, 0.2185, 0.6068], ["H", "2i", 0.0341, 0.3235, 0.0371], ["H", "2i", 0.0886, 0.7943, 0.9411], ["H", "2i", 0.0951, 0.0708, 0.3092], ["H", "2i", 0.1136, 0.12, 0.0067], ["H", "2i", 0.1178, 0.2069, 0.3877], ["H", "2i", 0.1274, 0.1029, 0.8011], ["H", "2i", 0.2797, 0.4736, 0.0779], ["H", "2i", 0.3473, 0.505, 0.8255], ["H", "2i", 0.3883, 0.3599, 0.2708], ["H", "2i", 0.4101, 0.0452, 0.1629], ["H", "2i", 0.4756, 0.0202, 0.3658], ["O", "2i", 0.2848, 0.8204, 0.6698], ["O", "2i", 0.3475, 0.3, 0.4963], ["S", "2i", 0.1688, 0.7966, 0.5838], ["F", "2i", 0.4846, 0.792, 0.0393]]}}, "measured": ["Measured at 173 K: a = 8.041 Å, b = 8.084 Å, c = 11.352 Å, α = 80.13°, β = 85.09° and γ = 66.77° (Choi et al., Acta Crystallographica E, 2012; COD 2237036). The relaxed volume is 5.2% smaller. In the measured cell, the relaxed fractional coordinates put every atom but H within 0.11 Å of its measured place, and every H within 0.24 Å. A measured place of H is often rough, above all where it was found with X-rays, which hardly see H and put it too near the atom that it is bonded to."], "notes_on_the_results": {"notes": ["DFT reaches this structure both by itself and after a learned potential has taken the relaxation's first steps. No distortion of lower symmetry was looked for, except any that an order of spins or orbitals brings, so the crystal may be unstable against one.", "Its volume ends 5% smaller than in the measured structure from which it began. The calculation leaves out thermal and zero-point expansion.", "The strongest bonds, judged by their lengths, form separate C₁₆H₁₃O₂SF groups, and the shortest contact between those is H–H at 2.34 Å. Between atoms other than H it is C–O at 3.08 Å.", "No moments survive from a start with parallel spins.", "The band gap is indirect, from the zone-boundary point k = (0.5, 0.5, 0.5) to the zone-boundary point k = (0.5, 0, 0). The least direct gap lies at a point near k = (0.43, 0.3, 0.25). Here k is in the reciprocal axes of the conventional cell."]}, "run_times": {"relaxation_and_ground_state": ["The learned potential PET-MAD, first guess at the structure, which DFT may not use (66 atoms): 57 s on 4 vCPUs (AMD EPYC).", "r²SCAN+rVV10 single point, 2 runs (66 atoms, 18 k-points, spin-polarised): 13 to 23 s each on 16 vCPUs (AMD EPYC).", "r²SCAN+rVV10 relaxation, 5 runs (66 atoms): from 13 s (18 k-points, 2 steps) to 35 s (18 k-points, 14 steps) on 16 vCPUs (AMD EPYC), summing to 1.9 min.", "r²SCAN+rVV10 single point with band energies, 3 runs (66 atoms, 18 k-points): from 16 s (bands at 30 k-points) to 30 s (bands at 88 k-points) on 16 vCPUs (AMD EPYC), summing to 70 s.", "Together these used 63 vCPU-minutes."]}}